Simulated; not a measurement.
{"formula": "HfCo2", "space_group": "Fd-3m", "property": "surface energy and work function", "of": {"face": "(1 1 1)", "terminations": ["half a plane of Hf, with Co at 0.50 Å beneath it as cut", "half a plane of Hf, with 3 Co at 1.49 Å beneath it as cut"]}, "method": {"name": "r²SCAN on a slab", "program": "dft", "known_error": "In our r²SCAN tests on four faces of Fe and Ni, work functions were 0.25 to 1.0 eV too low, and Fe's mean surface energy matched measurement; other magnets' are untested."}, "notes": ["The slab was started in the crystal's magnetic order, and no other was tried at the face.", "The surface stress is rough: in our test on one face of a metal, it went from 0.8 to 1.9 N/m with the mesh and the thickness.", "The moments are sizes, for each element's outermost atoms, however deep those lie. Each is within a sphere whose radius is about 0.4 of its atom's shortest bond, so a change in that bond at the face changes the value by that alone.", "The cut leaves half of one plane on each side, and a face that ends in a whole plane can have very different values.", "The cut breaks 43.8 Hf–Co (2.86 Å), 14.6 Co–Co (2.44 Å) and 9.7 Hf–Hf (2.98 Å) bonds per nm², for the two new faces together.", "The slab's two sides differ, so its energy and stress are their means, and any pair of numbers is in the order of the terminations.", "The slab is bare and stoichiometric. A learned potential (PET-OMat) chose its cut and starting positions, from which r²SCAN relaxed it, with its middle held. A reconstruction may have been missed, and no other thickness was tried.", "The values leave out spin–orbit coupling.", "The remaining notes are on the crystal's structure and ground state.", "r²SCAN puts the magnetic metals Cr, Fe and Co too low in energy beside many of their compounds, so one that has been made can seem unstable, most of all where that element is among its competing phases.", "r²SCAN can give a metal moments that are too large, or that the real one lacks, and can choose the wrong order."], "caution": "The crystal's structure or ground state is in some doubt; see the notes after the results.", "structure": {"origin_choice": 2, "cell": {"a": 6.89}, "sites": [["Hf", "8a", 0.125, 0.125, 0.125], ["Co", "16d", 0.5, 0.5, 0.5]], "relaxed_in": "r²SCAN", "starting_structure": "a measured one from the Crystallography Open Database", "slab": {"atoms": 36, "thickness_A": 11.9, "surface_cell": {"a": 4.87, "b": 8.44, "gamma": 90.0}}}, "values": {"mean_surface_energy_J_per_m2": 2.67, "work_function_eV": [4.18, 3.44], "mean_tensile_surface_stress_averaged_over_directions_N_per_m": 3.0, "outer_atoms_move_out_from_slab_middle_A": [{"Hf": -0.23}, {"Hf": -0.14}], "moment_within_spheres_of_topmost_atoms_μB": [{"Co": 1.6}, {"Co": 1.56}], "their_moment_within_spheres_in_the_crystal_μB": [{"Co": 1.34}, {"Co": 1.34}]}, "ground_state": {"method": "r²SCAN", "program": "dft", "energy_above_hull_meV_per_atom": 22, "magnetic_order": "ferromagnetic"}, "notes_on_the_results": {"notes": ["Another cut of this face gives 2.7 J/m², as the mean of its two sides.", "The remaining notes are on the crystal's structure and ground state.", "Learned potentials relaxed some other structures of this formula and put them higher, and DFT didn't calculate them, so one may still be lower."]}, "run_times": {"this_property": ["The learned potential PET-OMat, first guess at the structure, which DFT may not use (6 atoms): 12 s on 4 vCPUs (AMD EPYC).", "The learned potential PET-OMat, screening and relaxations of candidate slabs, 4 runs (at most 96 atoms): from 35 s (1 face) to 2.2 min (7 faces) on 16 vCPUs, summing to 4.1 min.", "r²SCAN relaxation in a fixed cell, 7 runs (spin-polarised, cell with vacuum): from 67 s (18 atoms, 64 k-points, 5 steps) to 22 min (60 atoms, 24 k-points, 9 steps) on 16 vCPUs (AMD EPYC), summing to 61 min.", "r²SCAN single point, 9 runs (spin-polarised): from 76 s (12 atoms, 1,216 k-points) to 7.0 min (36 atoms, 84 k-points, cell with vacuum) on 16 vCPUs (AMD EPYC), summing to 32 min.", "r²SCAN single point, 3 runs (6 atoms, spin-polarised): from 2.0 min (2,448 k-points) to 5.8 min (2,592 k-points) on 4 vCPUs (AMD EPYC), summing to 10 min.", "r²SCAN single point (60 atoms, 48 k-points, spin-polarised, cell with vacuum): 8.1 min on 32 vCPUs (AMD EPYC).", "Together these used 31 vCPU-hours.", "These runs were for 7 cuts of its faces together."]}}